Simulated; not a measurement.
{"formula": "Fr3AmF8", "space_group": "I4/mmm", "property": "Bader charges", "method": {"name": "r²SCAN, with Bader's analysis of the density", "program": "our DFT code", "known_error": "In our tests on over 100 crystals, our DFT code's and VASP's mean charges of an element differed by 0.01 e in the median, and by about 0.3 e at most, in perchlorates, where our DFT code's match a calculation with all the electrons."}, "notes": ["A Bader charge is not an oxidation state: in a salt it's usually smaller, and in an alloy it also counts how the atoms share the space.", "Our own script averages the atoms' charges, and gives any maximum of the density on a bond between two like atoms of a non-metal or metalloid to those atoms.", "The values leave out spin–orbit coupling.", "The remaining notes are on the crystal's structure and ground state.", "Nearly all the compounds of Am and Fr from which the hull is built are copies of like elements' compounds, so a missing competing phase is likelier than usual.", "A partly filled 5f shell has several states in r²SCAN, and a calculation can end in one that is up to 0.1 eV per atom above the lowest, with another gap and another ranking of the magnetic orders. In our tests against measurement, r²SCAN bound trivalent americium too weakly, by about 0.8 eV for each Am atom, and tetravalent by 0.4. So it can make americium divalent where it really isn't.", "The ground state's moments on americium are the spins alone, without the orbital moments that spin–orbit coupling brings. In trivalent americium, the usual kind, the orbital moment cancels the spin, so americium may really have no moment.", "r²SCAN puts the filled 5f levels of americium too high and the empty ones too low, so the real gap may be much wider than r²SCAN's, as it was by 1.5 to 2 eV in our tests of three dioxides.", "r²SCAN can choose the wrong magnetic order, or give one to a crystal that really has none."], "caution": "The crystal's structure or ground state is in some doubt; see the notes after the results.", "structure": {"cell": {"a": 6.528, "c": 12.983}, "sites": [["Fr", "2a", 0, 0, 0], ["Fr", "4d", 0, 0.5, 0.25], ["Am", "2b", 0, 0, 0.5], ["F", "16m", 0.1917, 0.1917, 0.401]], "relaxed_in": "r²SCAN", "starting_structure": "a guess, made by putting other elements into another crystal's structure, with its cell estimated from like compounds, by learned potentials and a fit to DFT's volumes"}, "values": {"mean_charges_e": {"Fr": 0.95, "Am": 2.86, "F": -0.72}, "mean_basin_volumes_Å3": {"Fr": 40.3, "Am": 13.9, "F": 15.7}}, "ground_state": {"method": "r²SCAN", "program": "our DFT code", "energy_above_hull_meV_per_atom": 0, "magnetic_order": "ferromagnetic", "kind_of_order_is_decided_in_this_method": false}, "notes_on_the_results": {"notes": ["The basins leave out 6% of the cell, where the density is under 0.001 electrons per bohr³.", "The remaining notes are on the crystal's structure and ground state.", "The magnetic order is undecided, since the lowest states are too close to rank with confidence."]}, "run_times": {"this_property": ["Our DFT code, r²SCAN single point with Bader charges (12 atoms, 128 k-points, spin-polarised): 1.8 min on 4 vCPUs (Intel Xeon)."]}}